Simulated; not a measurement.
{"subject": "Segregation of O to the coincidence interface of Cu(111) with two sheets of 2H-MoS2", "series": ["Guests at the coincidence interface of Cu(111) with two sheets of 2H-MoS2, in which the guest changes", "O at the interfaces of Cu (fcc), in which the other material or the faces that meet changes"], "method": "Plane-wave PAW r²SCAN+rVV10 in our DFT code, at a cutoff of 540 eV, with no spin–orbit coupling, zero-point energy or entropy. The periodic cell has 186 sites and one guest for every 1.04 nm² of the interface, 11.0 Å from its images. Its size is fixed, and its second interface, whose atoms are held, is 12.5 Å away across the Cu. The learned potential PET-MAD proposed forms at the interface from 88 starts. r²SCAN+rVV10 relaxed 12 of those forms, mostly the likeliest to be lowest. The perfect crystal, in a cell of 108 sites, was searched likewise. The starts had the guest both on sites and in holes, and an atom that it replaces goes to the perfect crystal. A guest beside a vacancy wasn't tried, and a large one may lie lower there. Nor was it tried on the sites of the MoS2 or inside that, where it may lie lower. Relaxations ran to 0.015 eV/Å, looser than the program's default, on 4 k-points with a Gaussian smearing of 0.25 eV. Each energy is a single point on 24 k-points, at a smearing of 0.15 eV, with a search for lower electronic states, extrapolated to no smearing. In those the program solves a few k-points and interpolates to the rest, which isn't its default, and the search's trials take a coarser mesh. The other cells' meshes are about as dense. The other methods are such single points on r²SCAN+rVV10's lowest structures, scaled to their own volume of Cu: rev-vdW-DF2 (510 eV, lengths × 1.0138) and RPBE+D4 (510 eV, lengths × 0.998). Neighbours are an element's atoms up to 1.25 times as far as its nearest. A segregation energy is a form's energy less that of the guest's lowest form in the perfect crystal, so a negative one means that the interface binds it. Whether the guest would dissolve or precipitate isn't tested.", "known_errors": "In our tests on 6 cases at interfaces, twice the area moved the lowest segregation energy by 0.04 eV on average (8% of the mean size, and at most 0.11 eV), and the change in the work of separation by 0.07 eV on average (8% of the mean size, and at most 0.18 eV). Harder searches on other potentials found a form over 0.05 eV lower, in the bulk or at the interface, in none of 20 random cases, and on the faces in 4 of 20. None of those tests had a compound wire or SiO2. ", "lab_check": "Too few measurements could be compared to pass or fail our segregation energies at interfaces. Against the only one, a loosely measured enthalpy at Al's interface with Al₂O₃, r²SCAN bound the guest too weakly, by 57% of the measured size.", "clean_interface": {"method": "r²SCAN+rVV10", "surface_cells_of_wire_and_partner": [19, 12], "angle_between_their_shortest_lattice_vectors_deg": 6.6, "wire_strain_percent": 0, "partner_principal_strains_percent": [-0.2, -0.2], "wire_thickness_A": 12.5, "partner_thickness_A": 11.7, "wire_atoms_in_a_full_layer": 19, "wire_atoms_added_at_the_interface": 0, "wires_outer_layers": [{"atoms": 19, "spacing_from_the_partners_first_layer_A": 2.32}], "pairs_across_the_interface": {"Cu-Mo": {"shortest_A": 3.98}, "Cu-S": {"shortest_A": 2.3, "within_2.84_A": {"pairs_per_nm2": 17.3, "mean_A": 2.55}}}, "work_of_separation_J_m2": 1.04, "work_of_parting_one_layer_within_the_wire_J_m2": 3.53, "found_by": "learned potentials' searches over translations and the number of the wire's atoms, with the lowest forms relaxed in r²SCAN+rVV10. The orientation and termination were chosen, and the interface was kept sharp."}, "doubts": ["Some of these results are doubtful; see the notes after them."], "in_the_perfect_crystal": [{"form": "interstitial", "r²SCAN+rVV10": {"nearest_site_of_the_clean_cell_A": 1.78, "guest_to_neighbours_A": {"Cu": [1.96, 1.96, 1.96, 1.96, 1.96, 1.96]}, "guest_Voronoi_volume_A3": 7.5, "largest_move_of_the_host_A": 0.18, "guest_Bader_charge_e": -1.17}}, {"form": "in place of Cu", "r²SCAN+rVV10": {"site_without_the_guest": {"neighbours": "12 Cu at a mean 2.52 Å", "Voronoi_volume_A3": 11.3}, "guest_off_that_site_A": 0.93, "guest_to_neighbours_A": {"Cu": [2.0, 2.01, 2.01, 2.01]}, "guest_Voronoi_volume_A3": 10.7, "largest_move_of_the_host_A": 0.06, "guest_Bader_charge_e": -1.05, "above_the_lowest_eV": 0.29}}], "at_the_interface": [{"form": "in place of Cu, 1.6 Å from the plane (the roomiest site)", "such_places_per_nm2": 0.96, "r²SCAN+rVV10": {"site_without_the_guest": {"neighbours": "9 Cu at a mean 2.48 Å and 3 S at a mean 3.04 Å", "Voronoi_volume_A3": 12.6}, "guest_off_that_site_A": 0.83, "guest_to_neighbours_A": {"Cu": [1.96, 2.0, 2.06, 2.1]}, "guest_Voronoi_volume_A3": 11.6, "largest_move_of_the_host_A": 0.12, "guest_Bader_charge_e": -1.07, "segregation_energy_eV": -0.9}}, {"form": "in place of Cu, 1.5 Å from the plane", "such_places_per_nm2": 2.88, "r²SCAN+rVV10": {"site_without_the_guest": {"neighbours": "9 Cu at a mean 2.49 Å and 3 S at a mean 3.08 Å", "Voronoi_volume_A3": 12.6}, "guest_off_that_site_A": 0.8, "guest_to_neighbours_A": {"Cu": [1.97, 1.98, 2.06, 2.18]}, "guest_Voronoi_volume_A3": 11.7, "largest_move_of_the_host_A": 0.09, "guest_Bader_charge_e": -1.07, "segregation_energy_eV": -0.89}}, {"form": "interstitial, 0.5 Å from the plane", "such_places_per_nm2": 2.88, "r²SCAN+rVV10": {"nearest_site_of_the_clean_cell_A": 1.52, "guest_to_neighbours_A": {"Cu": [1.85, 1.86, 1.86], "S": [2.51, 2.56, 2.62]}, "guest_Voronoi_volume_A3": 10.1, "largest_move_of_the_host_A": 0.33, "guest_Bader_charge_e": -1.05, "segregation_energy_eV": -0.87}}, {"form": "in place of Cu, 1.6 Å from the plane", "such_places_per_nm2": 2.88, "r²SCAN+rVV10": {"site_without_the_guest": {"neighbours": "9 Cu at a mean 2.51 Å and 1 S at a mean 2.50 Å", "Voronoi_volume_A3": 12.5}, "guest_off_that_site_A": 0.89, "guest_to_neighbours_A": {"Cu": [1.97, 1.97, 2.09, 2.11]}, "guest_Voronoi_volume_A3": 11.6, "largest_move_of_the_host_A": 0.33, "guest_Bader_charge_e": -1.07, "segregation_energy_eV": -0.82}}, {"form": "in place of Cu, 1.5 Å from the plane", "such_places_per_nm2": 2.88, "r²SCAN+rVV10": {"site_without_the_guest": {"neighbours": "9 Cu at a mean 2.49 Å and 3 S at a mean 3.01 Å", "Voronoi_volume_A3": 12.6}, "guest_off_that_site_A": 0.8, "guest_to_neighbours_A": {"Cu": [1.97, 2.04, 2.08, 2.09]}, "guest_Voronoi_volume_A3": 11.7, "largest_move_of_the_host_A": 0.11, "guest_Bader_charge_e": -1.07, "segregation_energy_eV": -0.79}}, {"form": "in place of Cu, 1.5 Å from the plane", "such_places_per_nm2": 2.88, "r²SCAN+rVV10": {"site_without_the_guest": {"neighbours": "9 Cu at a mean 2.51 Å and 1 S at a mean 2.49 Å", "Voronoi_volume_A3": 12.5}, "guest_off_that_site_A": 0.87, "guest_to_neighbours_A": {"Cu": [1.98, 1.99, 2.08, 2.13]}, "guest_Voronoi_volume_A3": 11.7, "largest_move_of_the_host_A": 0.34, "guest_Bader_charge_e": -1.07, "segregation_energy_eV": -0.76}}, {"form": "in place of Cu, 3.8 Å from the plane (the tightest site)", "such_places_per_nm2": 2.88, "r²SCAN+rVV10": {"site_without_the_guest": {"neighbours": "12 Cu at a mean 2.50 Å", "Voronoi_volume_A3": 11.1}, "guest_off_that_site_A": 0.92, "guest_to_neighbours_A": {"Cu": [1.97, 1.99, 2.01, 2.03]}, "guest_Voronoi_volume_A3": 10.5, "largest_move_of_the_host_A": 0.14, "guest_Bader_charge_e": -1.05, "segregation_energy_eV": 0.17}}], "lowest_form": {"segregation_energy_eV": {"r²SCAN+rVV10": -0.9, "RPBE+D4": -1.02}, "agreement": "The methods agree on the sign. In r²SCAN+rVV10 and RPBE+D4 the interface binds the guest. They span 0.12 eV, or 12% of the largest.", "second_code": "On the same structures and the relaxations' k-points, VASP's r²SCAN+rVV10 differs from our DFT code's by +0.041 eV, or 4.6% of the value."}, "cohesion": {"method": "The cell is parted between its two materials by 13 Å of vacuum, with a dipole correction, and relaxed. The change in the work of separation is the guest's energy on the faces less that in its lowest form at the interface (Rice and Wang's measure), so a positive one strengthens it and a negative one embrittles it. This is ideal brittle parting, with no plasticity, and it matters only as far as the guest gathers there. r²SCAN+rVV10 relaxed 4 of the potential's forms on the faces. The two materials stay joined at the cell's second interface.", "lab_check": "This sort missed its lab check, of the sign of a guest's effect on adhesion. With the guest in the lowest form that counted on either face, r²SCAN (in some cases r²SCAN+rVV10) had the right sign in 12 of 13 cases where it lowers a measured adhesion, and in 6 of 11 where it raises one (3 of 11 before we found values on oxides' faces unsound, and stopped counting them). With the guest kept on the wire's face those were 9 of 13 and 9 of 11. Most of the measurements are loose, and a bare face can be far more reactive than a real one.", "with_the_guest_on_the_face_of_the_wire": {"form": "added, 1.1 Å beyond the outermost plane of the face of Cu", "r²SCAN+rVV10": {"guest_to_neighbours_A": {"Cu": [1.87, 1.87, 1.87]}, "largest_move_of_the_host_A": 0.13, "guest_Bader_charge_e": -1.01, "change_in_work_function_eV": 0.18, "segregation_energy_eV": -1.93}, "change_in_work_of_separation_eV_per_guest": {"r²SCAN+rVV10": -1.04, "RPBE+D4": -1.26}, "at_this_coverage": {"r²SCAN+rVV10": {"J_m2": -0.16, "percent_of_the_clean_work": -15.4}}, "agreement": "The methods agree on the sign. In r²SCAN+rVV10 and RPBE+D4 it lowers the work of separation of the interface. They span 0.22 eV, or 17% of the largest."}, "with_the_guest_on_the_face_of_the_other_material": {"form": "added, 1.4 Å beyond the outermost plane of the face of MoS2", "r²SCAN+rVV10": {"guest_to_neighbours_A": {"S": [1.47]}, "largest_move_of_the_host_A": 0.12, "guest_Bader_charge_e": -1.22, "change_in_work_function_eV": 0.37, "segregation_energy_eV": -0.58}, "change_in_work_of_separation_eV_per_guest": {"r²SCAN+rVV10": 0.31, "RPBE+D4": -0.22}, "at_this_coverage": {"r²SCAN+rVV10": {"J_m2": 0.05, "percent_of_the_clean_work": 4.6}}, "agreement": "The methods disagree on the sign. In RPBE+D4 it lowers the work of this parting, which isn't the easiest. In r²SCAN+rVV10 it raises the work of this parting, which isn't the easiest. They span 0.53 eV, or 171% of the largest."}}, "structure": {"about": "The lowest form at the interface, relaxed in r²SCAN+rVV10, in Å, from the guest outwards. The interface is normal to z.", "cell": [[-10.069, 4.36, 0.0], [1.259, -10.901, 0.0], [0.0, 0.0, 24.256]], "atoms": "O 0.00 0.00 0.00; Cu 1.91 0.31 0.34; Cu 0.55 -1.88 0.39; Cu 0.57 1.05 -1.67; Cu -0.69 -1.10 -1.65; Cu 0.59 2.40 0.46; Cu -1.90 -1.80 0.41; Cu -1.96 1.07 -1.65; Cu 1.88 -1.17 -1.69; S -0.57 -1.50 2.69; S 0.70 1.49 2.69; Cu -1.93 2.49 0.38; Cu -3.15 0.40 0.45; Cu 3.06 -1.84 0.45; Cu -0.66 3.22 -1.61; Cu 3.10 1.05 -1.66; Cu 0.59 -3.31 -1.61; Cu -3.20 -1.09 -1.59; Cu 0.59 -0.40 -3.70; S -2.46 1.05 2.66; S 2.61 -1.15 2.71; Cu 1.84 3.21 -1.56; Cu 3.17 2.48 0.44; Cu -1.92 -3.26 -1.63; Cu -0.70 -4.06 0.41; Cu -0.68 1.79 -3.69; Cu -1.95 -0.39 -3.68; Mo -0.76 0.34 4.25; Cu 4.37 0.34 0.35; Cu 1.78 -4.06 0.50; Cu 1.83 1.79 -3.67; Cu -0.67 -2.57 -3.67; Cu -0.68 4.60 0.46; Cu -4.37 -1.82 0.48; Cu 4.36 -1.13 -1.62; Cu 3.10 -3.33 -1.56; Cu -3.19 3.23 -1.63; Cu 3.10 -0.40 -3.69; Cu -4.46 1.06 -1.57; Cu 1.85 -2.60 -3.69; Mo 2.38 0.70 4.28; Mo 1.12 -2.20 4.30; S -1.16 4.02 2.73; S -3.75 -1.84 2.75; S 3.83 1.82 2.70; S 1.37 -4.03 2.77; Cu -4.46 2.57 0.43; Cu -3.21 1.78 -3.68; Mo -2.03 -2.57 4.29; Cu 0.59 3.97 -3.65; Mo 0.49 3.26 4.32; S -1.80 -4.37 2.69; Cu -3.21 -2.56 -3.65; Cu 4.36 3.26 -1.60; Cu -3.20 4.69 0.36; Cu -1.92 3.97 -3.66; Cu -0.69 0.34 -5.73; Cu -4.48 -0.39 -3.65; Mo -2.65 2.89 4.27; Mo -3.91 -0.02 4.32; Cu 4.35 -4.00 0.51; Cu -1.91 5.42 -1.62; Cu 4.35 1.80 -3.66; Cu 1.85 -5.51 -1.55; Cu 1.84 0.33 -5.73; Cu 0.60 -4.76 -3.66; S -0.57 -1.46 5.83; S 0.70 1.41 5.83; Cu 0.58 -1.86 -5.74; S -4.33 3.59 2.69; Cu 4.35 -2.59 -3.65; Cu 0.58 2.53 -5.73; Cu -1.95 -1.84 -5.72; Mo 4.28 -1.84 4.32; S -2.42 1.08 5.83; S 4.47 -3.69 2.78; S 2.59 -1.10 5.85; Cu -1.94 2.52 -5.72; Cu -3.22 0.34 -5.73; Mo -0.13 -5.10 4.32; Cu 3.10 -4.76 -3.64; Cu 3.09 -1.86 -5.74; Cu 3.09 2.53 -5.71; Cu -4.45 3.96 -3.66; Cu -0.67 -4.02 -5.71; Cu 3.13 -6.27 0.51; Mo 3.02 -4.74 4.38; Cu 4.35 -5.49 -1.54; Cu 4.35 0.34 -5.70; S -3.69 -1.84 5.88; S -1.20 3.97 5.86; Cu -4.44 5.44 -1.65; S 3.85 1.76 5.85; S 1.31 -4.00 5.90; Cu 1.84 -4.03 -5.76; Cu -0.66 4.70 -5.73; Cu -4.47 -1.83 -5.72; S -1.83 -4.38 5.85; S 1.96 4.32 5.92; Cu -4.47 2.51 -5.72; S 3.22 -6.53 2.79; Cu -3.18 6.16 -3.66; Cu 0.58 1.07 -7.76; Cu -0.69 -1.12 -7.76; Cu -3.19 4.70 -5.69; Cu 1.82 -1.12 -7.78; Cu -1.96 1.08 -7.76; S -4.31 3.62 5.84; Cu -4.41 6.88 0.38; Cu 4.34 -4.03 -5.75; S 4.51 -3.64 5.90; Mo -4.54 5.43 4.28; Cu 3.10 1.08 -7.74; Cu -0.68 3.25 -7.78; Cu -3.22 -1.10 -7.78; Cu 0.57 -3.32 -7.81; Cu -1.95 -3.30 -7.73; Cu 1.85 3.26 -7.81; Cu 4.34 -6.93 -3.64; Cu 4.33 -1.11 -7.76; Cu -3.22 3.26 -7.73; Cu 3.10 -6.20 -5.75; S -0.70 0.34 9.01; Cu 3.08 -3.29 -7.85; Cu -4.49 1.08 -7.81; S 1.19 -2.17 8.98; S 2.45 0.72 9.01; Cu 4.36 3.27 -7.75; S 0.54 3.23 8.98; S -1.94 -2.57 9.01; Cu -1.94 5.41 -7.76; Cu 1.84 -5.48 -7.85; S -3.82 -0.03 8.97; Cu 0.54 -0.38 -9.77; Mo 4.89 -7.29 4.34; S -2.59 2.88 9.01; Cu -0.68 1.77 -9.77; Cu -1.94 -0.36 -9.77; Cu -4.46 6.89 -5.69; Cu 1.86 1.78 -9.79; S 4.35 -1.81 8.98; Cu -0.73 -2.58 -9.79; Cu 3.05 -0.34 -9.78; S -0.09 -5.11 8.98; Cu 1.76 -2.55 -9.88; Cu -4.46 5.43 -7.69; Cu -3.21 1.84 -9.79; Cu 4.35 -5.46 -7.85; S 3.08 -4.74 8.93; Cu -3.16 -2.56 -9.78; Cu 0.59 3.91 -9.88; Mo -0.48 -1.47 10.56; Mo 0.77 1.44 10.56; Cu -1.97 3.93 -9.78; Cu 4.38 1.80 -9.73; Cu -4.43 -0.33 -9.88; Mo -2.37 1.06 10.56; Mo 2.67 -1.11 10.54; Cu 0.52 -4.80 -9.88; Cu 4.31 -2.49 -9.88; Mo -3.63 -1.84 10.54; Mo -1.12 3.98 10.54; Mo 1.41 -4.01 10.50; Mo 3.92 1.80 10.57; Cu 3.08 -4.74 -9.92; S -4.47 5.43 9.02; Cu -4.49 4.01 -9.73; Mo -1.74 -4.38 10.57; Cu -3.23 6.12 -9.73; Mo -4.26 3.61 10.57; Mo 4.55 -3.66 10.50; S -0.69 0.35 -12.08; S 2.45 0.71 -12.09; S 1.23 -2.22 12.11; S -1.95 -2.56 -12.09; S 0.57 3.30 12.11; S 4.98 -7.30 8.98; S -2.58 2.89 -12.09; S -3.88 -0.04 12.11; Mo 3.28 -6.56 10.50; Cu 4.42 -6.93 -9.88; S 4.34 -1.88 12.11; S -0.02 -5.08 12.11; S 3.08 -4.74 12.05; S -4.47 5.43 -12.09; S 4.93 -7.26 12.11"}, "notes_on_the_results": {"doubts": ["In rev-vdW-DF2, at the interface, there's no value. Another form or spin state lies over 0.05 eV below r²SCAN+rVV10's lowest there, in that method."]}, "run_times": ["r²SCAN+rVV10 stresses of the perfect crystal, for its lattice, in our DFT code (1 atoms): 5 s on 16 vCPUs (AMD EPYC).", "relaxations with the learned potential PET-MAD, which propose the guest's sites, 4 runs (108 to 186 atoms): 107 to 841 s each on 16 vCPUs (AMD EPYC, Intel Xeon).", "r²SCAN+rVV10 relaxation in our DFT code, 4 runs (108 to 109 atoms): 105 to 117 s each on 8 vCPUs (AMD EPYC).", "r²SCAN+rVV10 single point, with a search for lower electronic states, in our DFT code, 3 runs (108 to 109 atoms): 37 to 44 s each on one H200.", "rev-vdW-DF2 stresses of the perfect crystal, for its lattice, in our DFT code (1 atoms): 6 s on 16 vCPUs (AMD EPYC).", "rev-vdW-DF2 single point, with a search for lower electronic states, in our DFT code, 7 runs (109 to 187 atoms): 25 to 63 s each on one H100.", "rev-vdW-DF2 single point, with a search for lower electronic states, in our DFT code (108 atoms): 37 s on one H200.", "RPBE+D4 stresses of the perfect crystal, for its lattice, in our DFT code (1 atoms): 6 s on 16 vCPUs (AMD EPYC).", "RPBE+D4 single point, with a search for lower electronic states, in our DFT code, 2 runs (108 to 109 atoms): 25 to 26 s each on one H200.", "r²SCAN+rVV10 relaxation in our DFT code, 11 runs (186 to 187 atoms): 272 to 923 s each on 16 vCPUs (AMD EPYC, Intel Xeon).", "r²SCAN+rVV10 relaxation in our DFT code, 9 runs (186 to 187 atoms): 18 to 27 s each on one H100.", "r²SCAN+rVV10 single point, with a search for lower electronic states, in our DFT code (186 atoms): 1,566 s on 32 vCPUs (AMD EPYC).", "r²SCAN+rVV10 single point, with a search for lower electronic states, in our DFT code, 12 runs (186 to 187 atoms): 57 to 100 s each on one H100.", "RPBE+D4 single point, with a search for lower electronic states, in our DFT code, 6 runs (186 to 187 atoms): 36 to 53 s each on one H100."]}